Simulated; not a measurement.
{"formula": "BaBi4O6Br2", "space_group": "I4/mmm", "property": "orbital make-up of the electronic states", "method": {"name": "r²SCAN+rVV10, with Löwdin's projections of the states", "program": "our DFT code", "known_error": "In our tests on 61 crystals, our DFT code and VASP agreed within 0.05 eV on a centre and 1 point on a share nine times in ten, but another choice of orbitals often changes a share by 10 to 60% of itself, and typically moves a centre by 0.1 eV, or by 0.3 for an early metal's d and 0.7 for a metal's p."}, "notes": ["Our DFT code projects the states on free atoms' orbitals, made orthogonal by Löwdin's method, and our own script averages over energy, so counts and shares are approximate.", "A shell's centre is the mean energy of the middle 80% of its filled states, over all its element's atoms, and its marks are the means around their 10% and 90% points. Its count includes its share of the bonds, so a formally empty shell has one too.", "What a shell has below the lowest energy that is counted, as in the 2s bands of N, O and F, is left out, so its count can be short.", "Energies are from the Fermi level, and states are counted down to −12 eV, or −17 for Ba 5p and Bi 6s. A shell may have gaps between its marks, so its centre is a mean and needn't be a level. Weight in a distant band can pull a mark far out, and the centre too.", "Densities of states are of both spins, and are converged to about 5%, except beside narrow peaks and in dips. Those at the Fermi level are averaged over about 0.1 eV, so beside a steep edge they take in its tail.", "The rest of the states lies in shells that aren't named, such as most elements' outer s, or in no orbital, as between the atoms. Most metals' empty p shells aren't projected on, so their neighbours' counts and shares take in part of that weight.", "The empty d shell of Ba is projected on for the shares, and not for the counts.", "The d shell of Ba is wide enough to take in part of the neighbours' states, so its weight at the Fermi level can be too high.", "These states are calculated without spin–orbit coupling, which would split Ba 5p, Bi 6p and Br 4p."], "caution": "The crystal's structure or ground state is in some doubt; see the notes after the results.", "structure": {"cell": {"a": 3.965, "c": 32.34}, "sites": [["Ba", "2a", 0, 0, 0], ["Bi", "4e", 0, 0, 0.2878], ["Bi", "4e", 0, 0, 0.4146], ["O", "4d", 0, 0.5, 0.25], ["O", "8g", 0, 0.5, 0.0568], ["Br", "4e", 0, 0, 0.1643]], "relaxed_in": "r²SCAN+rVV10", "starting_structure": "a calculated one from the Materials Project"}, "values": {"filled_shells": {"Ba 5p": {"electrons_per_atom": 5.9, "centre_eV": -10.27, "lower_mark_eV": -10.6, "upper_mark_eV": -8.2}, "Bi 6s": {"electrons_per_atom": 1.7, "centre_eV": -9.96, "lower_mark_eV": -12.7, "upper_mark_eV": -3.3}, "Bi 6p": {"electrons_per_atom": 1.5, "centre_eV": -4.63, "lower_mark_eV": -7.4, "upper_mark_eV": -1.6}, "O 2p": {"electrons_per_atom": 5.0, "centre_eV": -3.04, "lower_mark_eV": -7.0, "upper_mark_eV": -0.6}, "Br 4p": {"electrons_per_atom": 5.4, "centre_eV": -3.97, "lower_mark_eV": -5.8, "upper_mark_eV": -3.1}}, "states_at_the_fermi_level_per_eV_per_atom": 0.1, "mean_states_per_eV_per_atom_in_ranges_from_the_fermi_level": {"−1.5 to 0 eV": 0.48, "−0.3 to 0 eV": 0.18, "0 to 0.3 eV": 0.043, "0 to 1.5 eV": 0.11}, "shares_at_the_fermi_level_percent": {"O 2p": 84, "Bi 6p": 11, "Ba 5d": 1, "Bi 6s": 1, "the rest": 3}, "states_at_the_fermi_level_per_eV_per_atom_of_its_element": {"Ba 5d": 0.018, "Bi 6s": 0.002, "Bi 6p": 0.035, "O 2p": 0.18, "Br 4p": 0.003}}, "ground_state": {"method": "r²SCAN+rVV10", "program": "our DFT code", "energy_above_hull_meV_per_atom": 136, "magnetic_order": "none"}, "notes_on_the_results": {"notes": ["Within 1.5 eV of the Fermi level the density of states, per eV and atom and averaged over about 0.1 eV, is highest (0.91) at −0.55 eV. It stays above half of that from −1.03 to −0.38 eV. Within 1.5 eV of the Fermi level it is lowest (0.031) at +0.25 eV.", "The remaining notes are on the crystal's structure and ground state.", "The ground state's bands, in r²SCAN+rVV10, touch or overlap only slightly, and that functional can close a real gap.", "Spin–orbit coupling takes the ground state's density of states at the Fermi level from 0.10 to 0.14 per eV per atom."]}, "run_times": {"this_property": ["Our DFT code, r²SCAN+rVV10 single point with density of states, 2 runs (13 atoms, 9×9×9 k-mesh, 17×17×17 k-mesh for the density of states): 48 to 63 s each on 16 vCPUs (AMD EPYC).", "Of these, the runs added for the analysis of the shells (methods run: r²SCAN+rVV10) used 17 vCPU-minutes.", "Of these, the runs added for the analysis of the Fermi level (methods run: r²SCAN+rVV10) used 13 vCPU-minutes.", "A calculation may also rest on runs that weren't added for it."]}}